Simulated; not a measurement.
{"formula": "HgCdSe2", "space_group": "Cm", "property": "orbital make-up of the electronic states", "method": {"name": "r²SCAN+rVV10, with Löwdin's projections of the states", "program": "our DFT code", "known_error": "In our tests on 61 crystals, our DFT code and VASP agreed within 0.05 eV on a centre and 1 point on a share nine times in ten, but another choice of orbitals often changes a share by 10 to 60% of itself, and typically moves a centre by 0.1 eV, or by 0.3 for an early metal's d and 0.7 for a metal's p."}, "notes": ["Our DFT code projects the states on free atoms' orbitals, made orthogonal by Löwdin's method, and our own script averages over energy, so counts and shares are approximate.", "A shell's centre is the mean energy of the middle 80% of its filled states, over all its element's atoms, and its marks are the means around their 10% and 90% points. Its count includes its share of the bonds, so a formally empty shell has one too.", "In our tests against measurement (in arXiv:1505.05245 and arXiv:2007.11150), r²SCAN put the d states of Zn and Cd 1.6 to 3.2 eV too high.", "Energies are from the valence-band top, and states are counted down to −17 eV. A shell may have gaps between its marks, so its centre is a mean and needn't be a level. Weight in a distant band can pull a mark far out, and the centre too.", "The shares of the highest filled and the lowest empty state are means over any states that are degenerate with them. Those within 0.3 eV can differ, since a flatter band nearby can outweigh that state.", "These states are calculated without spin–orbit coupling, which would split Hg 5d and Se 4p, and could mix or swap the make-up of the band edges.", "The remaining notes are on the crystal's structure and ground state.", "The ground state's two gaps alone don't show whether spin–orbit coupling has inverted the bands."], "caution": "Some of these results are doubtful; see the notes after them.", "structure": {"cell": {"a": 16.008, "b": 4.331, "c": 7.487, "beta": 117.76}, "sites": [["Hg", "2a", 0, 0, 0], ["Hg", "2a", 0.249, 0, 0.5837], ["Cd", "2a", 0.4988, 0, 0.4993], ["Cd", "2a", 0.7498, 0, 0.0858], ["Se", "2a", 0.0607, 0, 0.3967], ["Se", "2a", 0.312, 0, 0.3114], ["Se", "2a", 0.563, 0, 0.8946], ["Se", "2a", 0.8118, 0, 0.8143]], "relaxed_in": "r²SCAN+rVV10", "starting_structure": "a calculated one from the Alexandria database"}, "values": {"filled_shells": {"Hg 5d": {"electrons_per_atom": 10.0, "centre_eV": -6.44, "lower_mark_eV": -6.8, "upper_mark_eV": -5.3}, "Cd 4d": {"electrons_per_atom": 10.0, "centre_eV": -8.12, "lower_mark_eV": -8.3, "upper_mark_eV": -7.8}, "Se 4p": {"electrons_per_atom": 5.1, "centre_eV": -2.28, "lower_mark_eV": -5.5, "upper_mark_eV": -0.8}}, "shares_within_0.3_eV_of_the_valence_band_top_percent": {"Se 4p": 88, "Hg 5d": 7, "Cd 4d": 2, "the rest": 2}, "shares_within_0.3_eV_of_the_conduction_band_bottom_percent": {"Se 4p": 20, "Hg 5d": 1, "the rest": 78}, "shares_of_the_highest_filled_state_percent": {"Se 4p": 89, "Hg 5d": 8, "Cd 4d": 3, "the rest": 1}, "shares_of_the_lowest_empty_state_percent": {"Se 4p": 6, "the rest": 94}}, "ground_state": {"method": "r²SCAN+rVV10", "program": "our DFT code", "energy_above_hull_meV_per_atom": 19, "magnetic_order": "none"}, "notes_on_the_results": {"notes": ["At the conduction-band bottom the band is so light that few k-points lie near it, so the shares within 0.3 eV of it may be off by 10 points.", "The rest of the states lies in shells that aren't named, such as most elements' outer s, or in no orbital, as between the atoms. At the conduction-band bottom it is so large that the named shells are a poor description. Most metals' empty p shells aren't projected on, so their neighbours' counts and shares take in part of that weight.", "The remaining notes are on the crystal's structure and ground state.", "In r²SCAN+rVV10, a gap as narrow as this crystal's is often half the real one, or less."]}, "run_times": {"this_property": ["Our DFT code, r²SCAN+rVV10 single point with density of states (8 atoms, 245 k-points, 1,764-point k-mesh for the density of states): 80 s on 16 vCPUs (AMD EPYC)."]}}